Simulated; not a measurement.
{"formula": "CaZn2Sb2", "space_group": "P-3m1", "property": "effective masses", "method": {"name": "r²SCAN+rVV10 without spin–orbit coupling or phonons, as the bare bands' conductivity masses, averaged over each edge's carriers at 300 K", "program": "The DFT code and BoltzTraP2 26.3.1"}, "notes": ["A carrier's mass is the harmonic mean over directions.", "The distance to the next band is the least at one k-point, among the states within 0.1 eV of the edge.", "Spin–orbit coupling on its heavy atoms can change the masses markedly.", "Spin–orbit coupling splits a degenerate valence top, and can make the holes' density-of-states mass lighter.", "The remaining notes are on the crystal's structure and ground state.", "With spin–orbit coupling a gap in r²SCAN+rVV10 is usually too narrow, so it needn't be nearer the real one than the gap without."], "caution": "Some of these results are doubtful; see the notes after them.", "values": {"electron_mass_mₑ": 0.14, "electron_masses_by_direction_mₑ": {"in the ab plane": 0.097, "along c": 3.1}, "electron_density_of_states_mass_mₑ": 0.34, "effective_density_of_conduction_states_at_300_K_per_cm3": 5.1e+18, "conduction_bottom_at": "Γ", "distance_to_the_next_conduction_band_eV": 1.45, "hole_mass_mₑ": 0.26, "hole_masses_by_direction_mₑ": {"in the ab plane": 0.22, "along c": 0.43}, "hole_density_of_states_mass_mₑ": 0.49, "effective_density_of_valence_states_at_300_K_per_cm3": 8.5e+18, "valence_top_at": "Γ", "distance_to_the_next_valence_band_eV": 0.0}, "measured": ["The measured hole mass is about 0.6 mₑ, a density-of-states mass, from the Seebeck coefficient (assessed by Toberer et al., Dalton Transactions, 2010).", "Measured: hole mass 0.58 m_e (powder, 300 K, density-of-states mass from Seebeck and Hall data)."], "structure": {"cell": {"a": 4.42, "c": 7.414}, "sites": [["Ca", "1a", 0, 0, 0], ["Zn", "2d", "1/3", "2/3", 0.3683], ["Sb", "2d", "1/3", "2/3", 0.7421]], "relaxed_in": "r²SCAN+rVV10", "starting_structure": "a measured one from the Crystallography Open Database"}, "ground_state": {"method": "r²SCAN+rVV10", "program": "dft", "energy_above_hull_meV_per_atom": 0, "magnetic_order": "none"}, "notes_on_the_results": {"notes": ["Two bands meet at the valence top.", "Spin–orbit coupling may invert these bands, which would make these masses false.", "The gap of these bands, 0.16 eV, is well under HSE06's with spin–orbit coupling, 0.26, so a light band's mass is probably too light.", "The remaining notes are on the crystal's structure and ground state.", "In r²SCAN+rVV10, a gap as narrow as this crystal's is often half the real one, or less."], "on_the_method": {"known_error": "Spin–orbit coupling takes much of this crystal's gap, so these masses can be far off, which our tests don't cover."}}, "run_times": {"this_property": ["r²SCAN+rVV10 single point with band energies, 3 runs (5 atoms, 240 k-points): from 4 s (bands at 2 k-points) to 19 s (bands at 164 k-points) on 4 vCPUs, summing to 36 s.", "r²SCAN+rVV10 single point with band energies, 4 runs (5 atoms, 240 k-points): from 7 s (bands at 255 k-points) to 12 s (bands at 320 k-points) on 16 vCPUs, summing to 34 s.", "BoltzTraP2, band interpolation and Boltzmann transport (5 atoms, 4 bands, 696 irreducible k-points): 34 s on 4 vCPUs (AMD EPYC).", "Together these used 14 vCPU-minutes."]}}